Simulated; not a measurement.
{"formula": "Cs2PdSe8", "space_group": "I4_1/acd", "property": "relaxed structure and ground state", "method": {"name": "RPBE", "program": "dft", "in_general": "The crystal is relaxed with density functional theory in a plane-wave PAW code, using RPBE, a GGA functional, with spin. DFT starts from a learned potential's guess (PET-MAD or PET-OMat) where that lies near the starting structure, and from the starting structure too where the guess goes far. A few collinear magnetic orders are tried wherever a moment survives, and the relaxation keeps the starting symmetry unless such an order lowers it. All this is at 0 K, for perfectly ordered crystals, without zero-point energy, spin–orbit coupling, a Hubbard U or long-range dispersion forces."}, "structure": {"origin_choice": 2, "cell": {"a": 15.965, "c": 14.385}, "sites": [["Cs", "16f", 0.1168, 0.3668, 0.125], ["Pd", "8a", 0, 0.25, 0.375], ["Se", "32g", 0.0347, 0.0975, 0.8772], ["Se", "32g", 0.0787, 0.0088, 0.3338]], "relaxed_in": "RPBE", "starting_structure": "a calculated one from the Materials Project", "before_relaxation": {"space_group": "I4_1/acd", "origin_choice": 2, "cell": {"a": 15.221, "c": 13.165}, "sites": [["Cs", "16f", 0.1156, 0.3656, 0.125], ["Pd", "8a", 0, 0.25, 0.375], ["Se", "32g", 0.0289, 0.0917, 0.8841], ["Se", "32g", 0.0928, 0.0047, 0.3404]]}}, "values": {"volume_Å3_per_atom": 41.67, "density_g_per_cm3": 3.64, "formation_energy_eV_per_atom": -0.487, "band_gap_eV": 1.3, "least_direct_gap_eV": 1.3, "magnetic_order": "none"}, "notes_on_the_results": {"notes": ["Relaxed Cs₂PdSe₈: space group I4_1/acd, 44 atoms in the primitive cell, 41.67 Å³ per atom, 3.64 g/cm³", "Neighbours: Cs has 12 Se at 3.90 to 4.76 Å and 2 Pd at 4.46 Å [2 more Se at 5.29 Å]. Pd has 4 Se at 2.50 Å [PdSe₄ square]. Se1 has 1 Se at 2.38 Å, 1 Pd at 2.50 Å (Se–Se–Pd 114°) and 3 Cs (1 at 3.90, 1 at 3.91 and 1 at 4.35 Å). Se2 has 2 Se at 2.38 and 2.43 Å (109° apart) and 3 Cs (1 at 3.90, 1 at 4.68 and 1 at 4.76 Å).", "Formation energy: −0.487 eV per atom, from bcc Cs (space group Im-3m), fcc Pd (space group Fm-3m, ferromagnetic in RPBE, unlike the real metal) and trigonal Se (space group P3_121).", "Magnetism: no moments survive from a start with parallel spins.", "Band gap (RPBE): 1.30 eV, direct, at a point near k = (0, 0, 0.87). Here k is in the reciprocal axes of the conventional cell."]}, "run_times": {"this_calculation": ["The learned potential PET-MAD, first guess at the structure, which DFT may not use (44 atoms): 11 s on 4 vCPUs (Intel Xeon).", "RPBE single point (44 atoms, 2×2×2 k-mesh, spin-polarised): 59 s on 4 vCPUs (AMD EPYC).", "RPBE relaxation, 3 runs (44 atoms): from 19 s (2×2×2 k-mesh, 2 steps) to 40 s (2×2×2 k-mesh, 9 steps) on 16 vCPUs, summing to 83 s.", "RPBE single point with band energies, 4 runs (44 atoms, 2×2×2 k-mesh): from 27 s (bands at 10 k-points) to 56 s (bands at 38 k-points) on 16 vCPUs, summing to 2.5 min.", "Together these used 67 vCPU-minutes."]}}